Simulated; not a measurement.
{"formula": "C16H16ClNO2", "space_group": "P-1", "property": "refractive index and optical absorption", "method": {"name": "r²SCAN+rVV10 by independent particles, moved to HSE06's gap, without excitons, local fields, phonons or spin–orbit coupling", "program": "dft", "known_error": "In our tests on three crystals of molecules or rare-gas atoms the refractive index was 6 to 9% too high, partly because their relaxed cells are denser than the measured ones."}, "notes": ["Local fields, which are strong in a molecule or a molecular ion, would lower the index most along its bonds, and can halve the birefringence, though they hardly changed a carbonate's.", "The onsets rest on HSE06's gap, which is too narrow in such crystals, and leave out excitons, which lower a real edge and so take back much of that error, or reverse it. In our two tests, that gap lay 0.3 and 0.4 eV above the measured edge of absorption.", "Coordinates of k are in the reciprocal axes of the conventional cell.", "The remaining notes are on the crystal's structure and ground state.", "In a crystal of molecules, the gap in r²SCAN+rVV10 was typically 35 to 45% narrower than by G₀W₀ in our tests."], "caution": "Some of these results are doubtful; see the notes after them.", "structure": {"cell": {"a": 5.693, "b": 7.515, "c": 15.758, "alpha": 81.88, "beta": 89.79, "gamma": 85.74}, "sites": [["C", "2i", 0.0152, 0.4332, 0.1993], ["C", "2i", 0.0775, 0.4381, 0.3504], ["C", "2i", 0.1304, 0.6469, 0.6317], ["C", "2i", 0.1483, 0.4794, 0.2662], ["C", "2i", 0.1889, 0.9686, 0.1803], ["C", "2i", 0.196, 0.6529, 0.7819], ["C", "2i", 0.2434, 0.9841, 0.2642], ["C", "2i", 0.27, 0.8628, 0.0391], ["C", "2i", 0.267, 0.6913, 0.6966], ["C", "2i", 0.2908, 0.1475, 0.5769], ["C", "2i", 0.3374, 0.7012, 0.8502], ["C", "2i", 0.3464, 0.8805, 0.1287], ["C", "2i", 0.3793, 0.1768, 0.7504], ["C", "2i", 0.4093, 0.7186, 0.9968], ["C", "2i", 0.4373, 0.1896, 0.8354], ["C", "2i", 0.4592, 0.9093, 0.2999], ["H", "2i", 0.0332, 0.5778, 0.9183], ["H", "2i", 0.0189, 0.0245, 0.1539], ["H", "2i", 0.0862, 0.829, 0.0417], ["H", "2i", 0.1211, 0.0537, 0.3034], ["H", "2i", 0.1822, 0.4718, 0.4024], ["H", "2i", 0.139, 0.0882, 0.6093], ["H", "2i", 0.21, 0.2349, 0.7249], ["H", "2i", 0.2716, 0.9922, -0.0029], ["H", "2i", 0.3076, 0.5476, 0.251], ["H", "2i", 0.2741, 0.2936, 0.5766], ["H", "2i", 0.2987, 0.1167, 0.5115], ["H", "2i", 0.3093, 0.2592, 0.8728], ["H", "2i", 0.4282, 0.7571, 0.6818], ["H", "2i", 0.4193, 0.2386, 0.0269], ["H", "2i", 0.439, 0.5989, 0.0444], ["H", "2i", 0.5022, 0.7637, 0.8329], ["O", "2i", 0.0891, 0.4703, 0.1187], ["O", "2i", 0.4943, 0.9299, 0.383], ["N", "2i", 0.2694, 0.6705, 0.9283], ["Cl", "2i", 0.221, 0.6996, 0.5261]], "relaxed_in": "r²SCAN+rVV10", "starting_structure": "a measured one from the Crystallography Open Database"}, "values": {"refractive_index_at_long_wavelengths": 1.8, "electronic_permittivity": 3.23, "refractive_index_at_589_nm": 1.85, "refractive_index_at_589_nm_by_polarisation": {"nearly perpendicular to the ac plane": 1.62, "at 14° from a": 1.83, "at 12° from c": 2.08}, "birefringence_at_long_wavelengths": 0.395, "birefringence_at_589_nm": 0.456, "abbe_number": 18, "onset_of_direct_absorption_at_1_per_μm_eV": 3.67, "onset_above_band_gap_eV": 0.03, "onset_of_direct_absorption_at_10_per_μm_eV": 3.9, "direct_absorption_at_589_nm_per_μm": 0, "efficiency_of_an_ideal_solar_cell_0.5_μm_thick_by_direct_absorption_percent": 0.7}, "ground_state": {"method": "r²SCAN+rVV10", "program": "dft", "energy_above_hull_meV_per_atom": 226, "magnetic_order": "none"}, "notes_on_the_results": {"notes": ["Every transition is moved up by 0.82 eV, which makes the least direct gap 3.63 eV, as in HSE06. That is also its band gap.", "The transition across r²SCAN+rVV10's least direct gap, at the zone-boundary point k = (0, 0.5, 0), is forbidden or nearly so: its Kane energy 2|p|²/m is under 0.01 eV. The first transition at that point whose mean Kane energy is 1 eV or more lies 1.31 eV higher.", "Some polarisation reaches 1 per μm at 3.65 eV, but from 4.21 to 4.70 eV none does, and only at 4.85 eV do they all. The first polarisation lies at 38° from a and the last at 35° from a, 62° apart. In between, the strongest absorption falls back to 0.00 per μm, at 4.32 eV.", "Up to 11 eV, the mean ε₂, smoothed by 0.1 eV, has peaks of 2.0 at 4.0 eV, 5.0 at 5.1 eV, 3.3 at 5.6 eV and 3.5 at 6.3 eV.", "A weaker band lies below the main absorption, and the onset at 1 per μm may be either's."]}, "run_times": {"this_property": ["HSE06 single point with band energies (72 atoms, 18 k-points, bands at 6 k-points): 60 s on 32 vCPUs (Intel Xeon).", "r²SCAN+rVV10 single point with independent-particle optics (72 atoms, 30 k-points, 270 bands, k·p interpolation between the k-points): 37 s on 16 vCPUs (AMD EPYC).", "r²SCAN+rVV10 single point with independent-particle optics (72 atoms, 30 k-points, 1 k-point for the optics, 99 empty bands): 28 s on 16 vCPUs (AMD EPYC).", "Together these used 49 vCPU-minutes."]}}